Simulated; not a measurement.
{"formula": "Ba4Cu2Sc2O9", "space_group": "Fmmm", "property": "orbital make-up of the electronic states", "method": {"name": "r²SCAN+U (U = 3 eV on Cu), with Löwdin's projections of the states", "program": "our DFT code", "known_error": "In our tests on eleven compounds of Cr to Ni, VASP's U, which acts on other orbitals than our DFT code's, gave the d states 1 to 9 points more of the valence edge, in one made the lowest empty state another band's, and moved the d states' centre up by up to 0.4 eV and the anion's p down by up to 0.6 in the five where those were compared, while another choice of orbitals often changes a share by 10 to 60% of itself."}, "notes": ["Our DFT code projects the states on free atoms' orbitals, made orthogonal by Löwdin's method, and our own script averages over energy, so counts and shares are approximate.", "A shell's centre is the mean energy of the middle 80% of its filled states, over all its element's atoms, and its marks are the means around their 10% and 90% points. Its count includes its share of the bonds, so a formally empty shell has one too.", "What a shell has below the lowest energy that is counted, as in the 2s bands of N, O and F, is left out, so its count can be short.", "Energies are from the valence-band top, and states are counted down to −12 eV, or −17 for Ba 5p. A shell may have gaps between its marks, so its centre is a mean and needn't be a level. Weight in a distant band can pull a mark far out, and the centre too.", "The U lowers the filled states of the shell that it acts on and raises the empty ones, so these figures depend on its size.", "The shares of the highest filled and the lowest empty state are means over any states that are degenerate with them. Those within 0.3 eV can differ, since a flatter band nearby can outweigh that state.", "The rest of the states lies in shells that aren't named, such as most elements' outer s, or in no orbital, as between the atoms. Most metals' empty p shells aren't projected on, so their neighbours' counts and shares take in part of that weight.", "The empty d shell of Ba is projected on for the shares, and not for the counts.", "The d shells of Ba and Sc are wide enough to take in part of the neighbours' states, so their weight in the filled states can be too high.", "These states are calculated without spin–orbit coupling, which would split Ba 5p.", "The remaining notes are on the crystal's structure and ground state.", "In our tests on ten oxides and oxychlorides of divalent Cu, the gap in r²SCAN with a U missed measured ones by 0.4 eV on average, and was from 1.0 too narrow to 0.4 too wide.", "r²SCAN+U can choose the wrong magnetic order, or give one to a crystal that really has none."], "caution": "The crystal's structure or ground state is in some doubt; see the notes after the results.", "values": {"filled_shells": {"Ba 5p": {"electrons_per_atom": 5.9, "centre_eV": -10.94, "lower_mark_eV": -11.3, "upper_mark_eV": -10.2}, "Cu 3d": {"electrons_per_atom": 9.3, "centre_eV": -3.7, "lower_mark_eV": -5.1, "upper_mark_eV": -1.2}, "Sc 3d": {"electrons_per_atom": 1.3, "centre_eV": -2.2, "lower_mark_eV": -4.6, "upper_mark_eV": -1.1}, "O 2p": {"electrons_per_atom": 5.2, "centre_eV": -1.75, "lower_mark_eV": -4.1, "upper_mark_eV": -0.5}}, "shares_within_0.3_eV_of_the_valence_band_top_percent": {"O 2p": 86, "Cu 3d": 8, "Ba 5d": 2, "Sc 3d": 1, "the rest": 3}, "shares_within_0.3_eV_of_the_conduction_band_bottom_percent": {"O 2p": 43, "Cu 3d": 43, "Ba 5d": 4, "Sc 3d": 1, "the rest": 8}, "shares_of_the_highest_filled_state_percent": {"O 2p": 92, "Cu 3d": 5, "the rest": 3}, "shares_of_the_lowest_empty_state_percent": {"O 2p": 43, "Cu 3d": 40, "Ba 5d": 5, "Sc 3d": 2, "the rest": 10}}, "structure": {"cell": {"a": 8.241, "b": 8.356, "c": 15.863}, "sites": [["Ba", "16n", 0.2465, 0, 0.1326], ["Cu", "8h", 0, 0.2268, 0], ["Sc", "8c", 0, 0.25, 0.25], ["O", "4a", 0, 0, 0], ["O", "8f", 0.25, 0.25, 0.25], ["O", "8i", 0, 0, 0.2426], ["O", "16m", 0, 0.2269, 0.3881]], "relaxed_in": "r²SCAN+U (U = 3 eV on Cu)", "starting_structure": "a calculated one from the Materials Project"}, "ground_state": {"method": "r²SCAN+U", "program": "our DFT code", "energy_above_hull_meV_per_atom": 6, "magnetic_order": "antiferromagnetic"}, "notes_on_the_results": {"notes": ["The highest energy at which Ba 5p holds most of the states is −10.59 eV, and the next band begins 4.95 eV above that.", "The remaining notes are on the crystal's structure and ground state.", "The electrons with a U may settle in several states, and this is the lowest that a search found in this cell."]}, "run_times": {"this_property": ["Our DFT code, r²SCAN+U single point with density of states, 2 runs (34 atoms, 60 k-points, 350-point k-mesh for the density of states, spin-polarised): 6.2 to 7.0 min each on 16 vCPUs (AMD EPYC).", "Of these, the runs added for the analysis of the shells (methods run: r²SCAN+U) used 1.9 vCPU-hours.", "Of these, the runs added for the analysis of the band edges (methods run: r²SCAN+U) used 1.7 vCPU-hours.", "A calculation may also rest on runs that weren't added for it."]}}